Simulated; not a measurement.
{"formula": "BiSbTe3", "space_group": "R3m", "property": "point defect", "of": {"defect": "Te on Sb's site"}, "method": {"name": "HSE06 supercell at one k-point, with the atoms held where r²SCAN+rVV10 left them after a search in PBEsol, and corrected for its size", "program": "VASP 6.6.1, with our DFT code for the band gap and the permittivities, and pydefect 0.10.1 for the correction", "known_error": "This sort of defect wasn't checked systematically, but donors' levels deeper than 0.1 eV were 0.3 eV from measured ones on average, and anion vacancies' 0.5 eV."}, "notes": ["Charges from +1 to −1 were calculated, in a supercell of 50 atoms whose images lie 11.5 Å apart. There, at one mean-value k-point, away from Γ, VASP relaxed nine defect structures with PBEsol, and then, with r²SCAN+rVV10, the best at each charge that the defect held. A relaxation stops, often at its first step in the second functional, once it is predicted to gain under 4 meV more in the first or 8 meV in the second, and that gain is counted. One that runs out of steps may have up to 50 meV left. The size correction (after Kumagai and Oba) uses a static permittivity of 23 to 150 by axis, from our DFT code's perturbation theory with r²SCAN. That functional gives this crystal a direct gap of only 0.51 eV, so the permittivity is a rough one, from a coarse k-mesh that avoids the points of high symmetry.", "Only the nearest neighbours are listed, so longer bonds may be left out.", "The remaining notes are on the crystal's structure and ground state.", "Without spin–orbit coupling, the gap in r²SCAN+rVV10 of a compound of Pb, Bi or Po can be far wider than the real one, as it is in PbTe and Bi₂Te₃.", "With spin–orbit coupling a gap in r²SCAN+rVV10 is usually too narrow, so it needn't be nearer the real one than the gap without."], "caution": "Some of these results are doubtful; see the notes after them.", "values": {"host_band_gap_eV": 0.64, "stable_charges": [1, -1], "further_charges_may_be_stable": true, "transition_levels": [{"charges": "+1/-1", "above_valence_band_eV": 0.41, "below_conduction_band_eV": 0.23}]}, "structure": {"cell": {"a": 4.338, "c": 31.251}, "sites": [["Bi", "3a", 0, 0, 0], ["Sb", "3a", 0, 0, 0.2046], ["Te", "3a", 0, 0, 0.3893], ["Te", "3a", 0, 0, 0.6006], ["Te", "3a", 0, 0, 0.8181]], "relaxed_in": "r²SCAN+rVV10", "starting_structure": "a calculated one from the Materials Project"}, "ground_state": {"method": "r²SCAN+rVV10", "program": "our DFT code", "energy_above_hull_meV_per_atom": 2, "magnetic_order": "none"}, "notes_on_the_results": {"notes": ["VASP then ran HSE06 on three of the defect's structures and on the perfect cell, with the atoms held. Those are the states that were stable in r²SCAN or might become so, and the hybrid hasn't tested any other charge. The valence-band top is the perfect cell's highest level, moved by r²SCAN's step from its k-point to the true top, and the gap of 0.6 eV is HSE06's by our DFT code. Spin–orbit coupling is left out, and may narrow that gap by up to about 1 eV.", "As the Fermi level rises through the gap, the defect's charge goes from +1 to −1. (+1/−1) lies 0.41 eV above the valence-band top and 0.23 eV below the conduction-band bottom. It takes more than one electron at once, but there the charge 0 lies 0.05 eV higher, so near that a negative U isn't shown.", "Counting from the valence-band top, the study from r²SCAN+rVV10's energies, in the same gap, has (+1/0) at 0.45 eV; (0/−1) at 0.45 eV.", "At a charge of +1, it has 6 Te at 2.99 to 3.18 Å, where Sb had 6 Te at 3.01 to 3.18 Å. At a charge of −1, it has 5 Te at 2.87 to 3.34 Å, where Sb had 6 Te at 3.01 to 3.18 Å (of which 1 Te is now 3.52 Å away)."]}, "run_times": {"this_property": ["Our DFT code, r²SCAN single point, 2 runs (5 atoms): 9 s (64 k-points) and 10 s (338 k-points) on 4 vCPUs.", "Our DFT code, r²SCAN single point with band energies, 4 runs (5 atoms): from 8 s (144 k-points, bands at 14 k-points) to 15 s (144 k-points, bands at 88 k-points) on 4 vCPUs, summing to 39 s.", "Our DFT code, HSE06 single point with band energies (5 atoms, 100 k-points, bands at 9 k-points): 97 s on 16 vCPUs (AMD EPYC).", "Our DFT code, r²SCAN DFPT permittivity and Born charges with their ground state (5 atoms, 50 k-points): 2.5 min on 4 vCPUs (AMD EPYC).", "Our DFT code, r²SCAN DFPT Γ-point phonons with their ground state (5 atoms, 50 k-points): 6.8 min on 4 vCPUs (Intel Xeon 6975P-C).", "pydefect, finite-size charge corrections, 11 runs: 2 to 3 s each on 4 vCPUs, summing to 29 s.", "Its runs, timed or not, include those on the perfect crystal, and the semilocal search for the defect's structures."]}}